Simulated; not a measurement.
{"material": "Rh2Ge", "space_group": "Pnma (62)", "method": "Plane-wave PAW DFT in our DFT code, on a perfect, fully ordered crystal, which may really be disordered, or stable only at another pressure or temperature. The main method, r²SCAN, relaxed it at 0 K within its space group, and searched its primitive cell for a lower electronic or magnetic state. Its Fermi surface is in r²SCAN, PBEsol, LAK (the meta-GGA of Lebeda, Aschebrock and Kümmel), HSE06 and r²SCAN with spin–orbit coupling, all from that structure and any moments, with no further search. Spin–orbit coupling is left out unless it's named. The interpolated bands were cut into sheets at a row of energies, for a thermal mean at 295 K, and Chambers's formula was summed over the electrons' semiclassical orbits on them, without magnetic breakdown. Except in any section on phonons, the scattering isn't calculated. Every state is assumed to have either the same mean free path λ or the same relaxation time, whose size then cancels from the weak-field Hall coefficient. In r²SCAN, PBEsol, LAK and r²SCAN with spin–orbit coupling the sheets are the program's coarser ones, since the run with the usual ones failed. The Hall tensors for assumed scattering in r²SCAN, PBEsol, LAK and r²SCAN with spin–orbit coupling, at 295 K, and any bands' parts of them, come instead from further runs, in which our own code summed the weak-field limit of Chambers's formula over the sheets' triangles, with no orbits. Those sheets were cut at the usual accuracy, though in PBEsol and LAK without the program's optional refinement.", "definitions": "The Hall tensor R is that of E = (R B) × J, and is negative for electrons. Its mean is a third of its trace. The Hall density is 1/|eR|, from that mean, and counts the carriers only for a single round pocket. ρλ is the resistivity times an equal path, and its mean is that of the mean conductivity. The Hall mobility is the size of the mean R over the mean resistivity, so in an anisotropic metal it mixes directions. It's left out where the anisotropy is extreme, or puts it above the mobility for every choice of axes. The ballistic conductance is per area of the named plane. x lies along a, y in the plane of a and b, and z at right angles to both.", "tests": "Our tests, as shares of a Hall tensor's largest component (or of 0.5e-10 m³/C, if that is more), for assumed scattering: in the main method, finer meshes and sheets moved about 4,000 metals' tensors at 0 K by a median 0.3%, about one in 100 by over 10%, and the worst by 56%. Our own sum over the triangles stands in for the orbits where the usual sheets failed, where ρλ differs over tenfold between directions, or where the tensors at 0 and 295 K lie very far apart. In PBEsol, VASP with BoltzTraP2 repeated 131 cells of up to 8 atoms within a median 2.5% for equal paths and 5% for equal times, though a tenth were over about 20% off, and the worst 73%. The finer settings moved the mean transverse magnetoresistance at 100 T nm by a median 0.3% of itself and up to 20%, where it's over 0.001%. HSE06's k-mesh is twice as coarse as the others', and neither it nor the phonons' meshes were tested.", "lab_check": "Our Hall coefficients missed their lab check, which was fixed beforehand for equal paths. In 15 nonmagnetic compounds at room temperature, two of them silicides and none an aluminide, the main method's differed from the measured ones by a median 59%, with one sign wrong, and 5 of 14 elements' signs were wrong too. For equal times the compounds' differed by 57%, with no sign wrong. With the phonons' own scattering they differed by 39%, with no sign wrong, in the 14 that gave a value. Most of the measurements are of films or were read off figures, and three doubtful ones were left out. Other studies of three of our worst misses, which we looked for only afterwards, differ from those used by up to tenfold and lie nearer to ours, so these figures may overstate our errors up to twofold.", "series": ["The Ge–Rh system: Hall coefficients", "Crystals in Pnma with 4+4 Rh and 4 X in the primitive cell: Hall coefficients"], "doubts": ["Some of these results are doubtful; see the notes after them."], "with_the_phonons'_scattering": "Its phonons weren't calculated, so its stability is unchecked too.", "Hall_coefficient_at_295_K_for_assumed_scattering_1e-10_m3_C": {"r²SCAN": {"equal_mean_free_paths": {"field along a": 1.66, "field along b": -1.44, "field along c": -4.16, "mean": -1.31}, "equal_relaxation_times": {"field along a": 2.38, "field along b": -1.1, "field along c": -4.36, "mean": -1.03}}, "PBEsol": {"equal_mean_free_paths": {"field along a": 1.53, "field along b": -1.2, "field along c": -3.91, "mean": -1.19}, "equal_relaxation_times": {"field along a": 2.54, "field along b": -0.728, "field along c": -4.12, "mean": -0.768}}, "LAK": {"equal_mean_free_paths": {"field along a": 1.81, "field along b": -1.52, "field along c": -4.4, "mean": -1.37}, "equal_relaxation_times": {"field along a": 2.16, "field along b": -1.38, "field along c": -4.76, "mean": -1.33}}, "HSE06": {"equal_mean_free_paths": {"field along a": 2.21, "field along b": 0.786, "field along c": -4.08, "mean": -0.361}, "equal_relaxation_times": {"field along a": 2.03, "field along b": 0.462, "field along c": -4.89, "mean": -0.8}}, "r²SCAN with spin–orbit coupling": {"equal_mean_free_paths": {"field along a": 1.47, "field along b": -1.53, "field along c": -3.61, "mean": -1.22}, "equal_relaxation_times": {"field along a": 1.93, "field along b": -1.48, "field along c": -4.46, "mean": -1.34}}}, "its_mean_for_equal_paths": {"sign": "All 5 methods with a value have it negative, though they share that assumption.", "range_across_methods_1e-10_m3_C": 1.01, "as_percent_of_their_mean_size": 93.0}, "from_that_mean": {"r²SCAN": {"sign": "as of electrons", "Hall_density_1e22_per_cm3": 4.75, "Hall_density_per_atom": 0.66, "Hall_mobility_for_each_nm_of_path_cm2_V_s": 0.904}, "PBEsol": {"sign": "as of electrons", "Hall_density_1e22_per_cm3": 5.23, "Hall_density_per_atom": 0.728, "Hall_mobility_for_each_nm_of_path_cm2_V_s": 0.844}, "LAK": {"sign": "as of electrons", "Hall_density_1e22_per_cm3": 4.56, "Hall_density_per_atom": 0.634, "Hall_mobility_for_each_nm_of_path_cm2_V_s": 0.922}, "r²SCAN with spin–orbit coupling": {"sign": "as of electrons", "Hall_density_1e22_per_cm3": 5.11, "Hall_density_per_atom": 0.71, "Hall_mobility_for_each_nm_of_path_cm2_V_s": 0.799}}, "by_band_in_r²SCAN_for_equal_paths": {"about": "The bands near the Fermi level, upwards in energy, but for those with next to no part. Two that a screw axis sticks together on a face of the zone count as one.", "bands": [{"percent_of_the_conductivity": 0.1, "part_of_the_mean_Hall_coefficient_1e-10_m3_C": 0.037}, {"percent_of_the_conductivity": 47.5, "part_of_the_mean_Hall_coefficient_1e-10_m3_C": 2.9}, {"percent_of_the_conductivity": 52.4, "part_of_the_mean_Hall_coefficient_1e-10_m3_C": -4.25}]}, "magnetoresistance": {"about": "The rise of the resistivity in a field, in % and to no finer than 0.001, for equal paths. It depends only on the field times the path. A mean is over fields and currents along x, y and z. These values have no lab check.", "transverse_mean": {"r²SCAN": {"100 T nm": 2.7, "1000 T nm": 63.0}, "PBEsol": {"100 T nm": 2.8, "1000 T nm": 63.0}, "LAK": {"100 T nm": 2.8, "1000 T nm": 63.0}, "HSE06": {"100 T nm": 2.7, "1000 T nm": 56.0}, "r²SCAN with spin–orbit coupling": {"100 T nm": 2.8, "1000 T nm": 68.0}}, "longitudinal_mean": {"r²SCAN": {"100 T nm": 1.2, "1000 T nm": 21.0}, "PBEsol": {"100 T nm": 1.2, "1000 T nm": 22.0}, "LAK": {"100 T nm": 1.2, "1000 T nm": 21.0}, "HSE06": {"100 T nm": 1.1, "1000 T nm": 19.0}, "r²SCAN with spin–orbit coupling": {"100 T nm": 0.97, "1000 T nm": 18.0}}, "in_r²SCAN_at_100_T_nm": {"field along x": {"current along x": 1.4, "current along y": 3.2, "current along z": 3.6}, "field along y": {"current along x": 2.9, "current along y": 1.2, "current along z": 2.3}, "field along z": {"current along x": 2.5, "current along y": 1.9, "current along z": 0.93}}}, "Fermi_surface": {"r²SCAN": {"rho_lambda_1e-16_ohm_m2": {"along a": 15.6, "along b": 15.8, "along c": 12.7, "mean": 14.5}, "mean_speed_1e5_m_s": 2.66, "ballistic_conductance_1e15_S_m2": {"(001)": 0.543, "(100)": 0.491, "(010)": 0.478, "(110)": 0.486, "(101)": 0.521, "(011)": 0.514, "(111)": 0.504}}, "PBEsol": {"rho_lambda_1e-16_ohm_m2": {"along a": 14.7, "along b": 15.7, "along c": 12.4, "mean": 14.1}, "mean_speed_1e5_m_s": 2.53, "ballistic_conductance_1e15_S_m2": {"(001)": 0.554, "(100)": 0.518, "(010)": 0.484, "(110)": 0.496, "(101)": 0.543, "(011)": 0.524, "(111)": 0.515}}, "LAK": {"rho_lambda_1e-16_ohm_m2": {"along a": 16.7, "along b": 15.8, "along c": 12.7, "mean": 14.9}, "mean_speed_1e5_m_s": 2.67, "ballistic_conductance_1e15_S_m2": {"(001)": 0.539, "(100)": 0.466, "(010)": 0.471, "(110)": 0.476, "(101)": 0.504, "(011)": 0.507, "(111)": 0.496}}, "HSE06": {"rho_lambda_1e-16_ohm_m2": {"along a": 18.7, "along b": 17.0, "along c": 15.8, "mean": 17.1}, "mean_speed_1e5_m_s": 3.53, "ballistic_conductance_1e15_S_m2": {"(001)": 0.447, "(100)": 0.406, "(010)": 0.422, "(110)": 0.43, "(101)": 0.432, "(011)": 0.448, "(111)": 0.443}}, "r²SCAN with spin–orbit coupling": {"rho_lambda_1e-16_ohm_m2": {"along a": 16.3, "along b": 16.0, "along c": 13.8, "mean": 15.3}, "mean_speed_1e5_m_s": 2.47, "ballistic_conductance_1e15_S_m2": {"(001)": 0.503, "(100)": 0.469, "(010)": 0.462, "(110)": 0.471, "(101)": 0.492, "(011)": 0.493, "(111)": 0.485}}}, "at_0_K": {"Hall_coefficient_1e-10_m3_C": {"r²SCAN": {"equal_mean_free_paths": {"field along a": 1.52, "field along b": -2.07, "field along c": -4.31, "mean": -1.62}, "equal_relaxation_times": {"field along a": 2.3, "field along b": -1.35, "field along c": -4.37, "mean": -1.14}}}, "largest_change_of_a_component_with_finer_meshes_and_sheets_in_r²SCAN": {"equal_mean_free_paths": {"1e-10_m3_C": 0.005, "percent_of_the_largest_component": 0.1}, "equal_relaxation_times": {"1e-10_m3_C": 0.008, "percent_of_the_largest_component": 0.2}}}, "copper_calculated_likewise": {"Hall_coefficient_at_295_K_1e-10_m3_C": {"with_the_phonons'_scattering": {"r²SCAN": -0.399, "PBEsol": -0.389, "RPBE": -0.477}, "equal_mean_free_paths": {"r²SCAN": -0.357, "PBEsol": -0.358, "LAK": -0.35, "HSE06": -0.375}, "equal_relaxation_times": {"r²SCAN": -0.452, "PBEsol": -0.453, "LAK": -0.444, "HSE06": -0.472}}, "transverse_magnetoresistance_at_100_T_nm_percent": {"r²SCAN": 0.027, "PBEsol": 0.027, "LAK": 0.027, "HSE06": 0.028}}, "structure_in_r²SCAN": {"conventional_cell": {"lengths_A": [5.4928, 4.0116, 7.5767], "angles_deg": [90.0, 90.0, 90.0]}, "primitive_vectors_A": [[5.4928, 0.0, 0.0], [0.0, 4.0116, 0.0], [0.0, 0.0, 7.5767]], "fractional_sites": [["Rh", 0.0295, 0.25, 0.2035], ["Rh", 0.4705, 0.75, 0.7035], ["Rh", 0.9705, 0.75, 0.7965], ["Rh", 0.5295, 0.25, 0.2965], ["Rh", 0.1618, 0.25, 0.5697], ["Rh", 0.3382, 0.75, 0.0697], ["Rh", 0.8382, 0.75, 0.4303], ["Rh", 0.6618, 0.25, 0.9303], ["Ge", 0.2149, 0.25, 0.8954], ["Ge", 0.2851, 0.75, 0.3954], ["Ge", 0.7851, 0.75, 0.1046], ["Ge", 0.7149, 0.25, 0.6046]]}, "notes_on_the_results": {"doubts": ["In HSE06 the program warned of a possible lower state, with a gap or unpaired spins, though true metals can get that warning too. None was searched for.", "In r²SCAN its bands' parts of the mean Hall coefficient for equal paths nearly cancel, so unequal scattering could change even its sign."]}, "run_times": ["r²SCAN relaxation of the crystal, with a search for lower electronic states, in our DFT code (12 atoms): 504 s on 32 vCPUs (Intel Xeon).", "r²SCAN Fermi sheets at 295 K, with their orbits in a magnetic field, in our DFT code, in which at least one calculation stopped for want of memory: 142 s on 16 vCPUs (AMD EPYC).", "r²SCAN Fermi sheets at 295 K, with their orbits in a magnetic field, in our DFT code (12 atoms): 64 s on 16 vCPUs (AMD EPYC).", "r²SCAN Fermi sheets at 0 K, with their orbits in a magnetic field, in our DFT code, 2 runs (12 atoms): 44 to 142 s each on 16 vCPUs (AMD EPYC, AMD EPYC 9755).", "PBEsol Fermi sheets at 295 K, with their orbits in a magnetic field, in our DFT code, in which at least one calculation stopped for want of memory: 64 s on 16 vCPUs (AMD EPYC 9R45).", "PBEsol Fermi sheets at 295 K, with their orbits in a magnetic field, in our DFT code (12 atoms): 197 s on 16 vCPUs (Intel Xeon).", "LAK Fermi sheets at 295 K, with their orbits in a magnetic field, in our DFT code, in which at least one calculation stopped for want of memory: 103 s on 16 vCPUs (Intel Xeon).", "LAK Fermi sheets at 295 K, with their orbits in a magnetic field, in our DFT code (12 atoms): 179 s on 16 vCPUs (Intel Xeon).", "HSE06 Fermi sheets at 295 K, with their orbits in a magnetic field, in our DFT code (12 atoms): 382 s on 16 vCPUs (Intel Xeon).", "r²SCAN with spin–orbit coupling Fermi sheets at 295 K, with their orbits in a magnetic field, in our DFT code, in which at least one calculation stopped for want of memory: 782 s on 16 vCPUs (Intel Xeon).", "r²SCAN with spin–orbit coupling Fermi sheets at 295 K, with their orbits in a magnetic field, in our DFT code (12 atoms): 101 s on 16 vCPUs (AMD EPYC).", "r²SCAN Fermi sheets at 295 K, for the sum over their triangles, in our DFT code (12 atoms): 373 s on 16 vCPUs (Intel Xeon 6975P-C).", "PBEsol Fermi sheets at 295 K, for the sum over their triangles, in our DFT code (12 atoms): 73 s on 16 vCPUs (AMD EPYC).", "LAK Fermi sheets at 295 K, for the sum over their triangles, in our DFT code (12 atoms): 57 s on 16 vCPUs (AMD EPYC).", "r²SCAN with spin–orbit coupling Fermi sheets at 295 K, for the sum over their triangles, in our DFT code (12 atoms): 440 s on 16 vCPUs (Intel Xeon).", "r²SCAN with spin–orbit coupling Fermi sheets at 295 K, for the sum over their triangles, in our DFT code, in which at least one calculation stopped for want of memory: 317 s on 16 vCPUs (Intel Xeon).", "r²SCAN with spin–orbit coupling Fermi sheets at 295 K, for the sum over their triangles, in our DFT code (12 atoms): 534 s on 32 vCPUs (AMD EPYC)."]}